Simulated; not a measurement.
{"formula": "NiIrPt", "space_group": "P4/nmm", "property": "electric field gradients and quadrupole couplings", "method": {"name": "r²SCAN", "program": "our DFT code", "known_error": "These runs use our DFT code's usual PAW data, as the ground state did."}, "notes": ["The gradients are for atoms at rest. Vzz is the tensor's principal value of largest size. A coupling is the size of eQVzz/h, for the isotope's tabulated quadrupole moment Q (Stone, IAEA, INDC(NDS)-0833, 2021).", "Spin–orbit coupling is left out, which can move the gradients at and beside Ir and Pt. In our tests it moved some heavy elements' by next to nothing, and Bi's in Bi₂Se₃ by over half.", "We haven't compared a gradient at Pt with measurement, so the known error doesn't cover it.", "The gradients are those of the magnetic state, whose order, uneven filling of the orbitals or slight distortion can give a site a gradient or an asymmetry that the structure's symmetry forbids. Where it makes a site's atoms differ, the largest is given. An NQR line leaves out the hyperfine field of that order, which would split it.", "The remaining notes are on the crystal's structure and ground state.", "r²SCAN can give a metal moments that are too large, or that the real one lacks, and can choose the wrong order."], "caution": "Some of these results are doubtful; see the notes after them.", "structure": {"origin_choice": 2, "cell": {"a": 2.712, "c": 10.971}, "sites": [["Ni", "2c", 0.25, 0.25, 0.2434], ["Ir", "2c", 0.25, 0.25, 0.9138], ["Pt", "2c", 0.25, 0.25, 0.595]], "relaxed_in": "r²SCAN", "starting_structure": "a calculated one from the Alexandria database"}, "values": {"sites": {"Ni": {"Vzz_1e21_V_per_m2": 3.05, "asymmetry": 0.0, "isotope": "61Ni", "quadrupole_coupling_size_MHz": 11.9, "highest_NQR_line_MHz": 5.97}, "Ir": {"Vzz_1e21_V_per_m2": 2.87, "asymmetry": 0.0, "Vzz_axis": "along c", "isotope": "191Ir", "quadrupole_coupling_size_MHz": 56.5, "highest_NQR_line_MHz": 28.3}, "Pt": {"Vzz_1e21_V_per_m2": 3.55, "asymmetry": 0.0}}}, "ground_state": {"method": "r²SCAN", "program": "our DFT code", "energy_above_hull_meV_per_atom": 59, "magnetic_order": "antiferromagnetic"}, "notes_on_the_results": {"notes": ["By Löwdin's projections in our DFT code, Ir's d orbitals hold 7.91 electrons, and dxy + dx²−y² − (dxz + dyz)/2 − dz² is −0.06, with z along the axis of Vzz. These counts move charge from anions to cations, so they compare only between sites with like neighbours, and to about 0.03 electron. A positive imbalance makes Vzz more positive, but uneven p orbitals, which aren't counted, often outweigh it.", "The gradient at Pt is what is left of large parts that cancel.", "The gradient at Ir is less sure than the known error says.", "The gradient at Ni is less sure than the known error says. In our repeats of gradients over 0.3 × 10²¹ V/m² that passed our other checks, our DFT code's and VASP's sizes differed by over a quarter at 17 of 48 sites of Ni, against 4% of the sites of most other elements.", "At Ni and Pt, a coarser mesh of k-points may change the gradient by up to a quarter, or by 0.04 × 10²¹ V/m² where it is small."]}, "run_times": {"this_property": ["Our DFT code, r²SCAN single point with electric field gradients (6 atoms, 4,840 k-points, spin-polarised): 2.4 min on 16 vCPUs (Intel Xeon).", "Our DFT code, r²SCAN single point with electric field gradients on a coarser k-mesh as a check (6 atoms, 2,312 k-points, spin-polarised): 4.1 min on 4 vCPUs (Intel Xeon).", "Our DFT code, r²SCAN single point (6 atoms, 1,014 k-points, spin-polarised): 2.0 min on 4 vCPUs (AMD EPYC).", "Together these used 63 vCPU-minutes."]}}